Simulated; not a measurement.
{"material": "amorphous SiO₂/largely crystalline HfO₂ with an oxide layer of 75% Cs and 25% Mg", "family": "dipole layers between amorphous silica and largely crystalline hafnia", "design": {"dopant": "Cs", "codopant": "Mg", "share": 25}, "added_cations_1e14_per_cm2": {"Cs": 5.44, "Mg": 1.81}, "method": "Learned potentials made this structure. NEP89 quenched the two films, and PET-MAD relaxed them, and then, with every mass set to 25 u, melted the middle of the stack at 5000 K, held it at 3200 K for 4.5 ps, cooled it to 1400 K in 9 ps and then to 100 K, and relaxed it. r²SCAN at 500 eV (PAW, Γ point, dipole correction) then relaxed it for up to 12 steps, towards 0.12 eV/Å. Atoms tagged 0 stayed where the potentials put them, and those tagged 2 moved as one body. The undoped stacks' and crystalline oxides' values were calculated beforehand in the DFT code, with the same PAW files. A threshold shift is the vacuum step of a blank, which is the same stack with a layer of HfO₂, less this stack's.", "check_against_measurements": "This method missed its check: for six elements, differences between mean shifts were 0.32 V off, where 0.25 was allowed and predicting no change gives 0.44. That supports a large change's direction, and not its size. The other quantities are unchecked. No measured shift was compared for Cs.", "limits": "There is no silicon channel, gate metal or fixed charge, and the layer was put at the interface by hand. The potentials have no explicit long-range electrostatics. PET-MAD's energies favour large dipoles more than r²SCAN's do, so it probably exaggerates differences between layers. The slab's free faces can set its gap. The melt's height is fixed by an assumed volume for each oxide, which the added thickness mostly repeats.", "note": "This is one small glass. Its step scatters from glass to glass by 0.6 to 1.2 V, depending on the layer, so only the mean of many is a prediction. A state's shares are as the DFT code divides it among the atoms, and another division would give other shares.", "zero_of_the_shifts": "The blank only adds HfO₂ to HfO₂, which should shift nothing, yet its vacuum step lies 0.26 ± 0.05 V from that of the stack with no layer, for an unknown cause. So the zero of these shifts is unsure by about that much, and those from the blank were mostly more negative than the measured ones.", "threshold_shift_of_all_cells_V": {"mean": -1.752, "standard_error": 0.116, "cells": 122, "mean_from_the_stack_with_no_layer": -1.481}, "r2SCAN": {"vacuum_step_hafnia_less_silica_eV": 1.215, "slab_gap_eV": 2.466, "highest_filled_state_shares": {"O": 0.93, "Si": 0.0, "Hf": 0.03, "Mg": 0.02, "Cs": 0.02}, "lowest_empty_state_shares": {"O": 0.67, "Si": 0.29, "Hf": 0.0, "Mg": 0.0, "Cs": 0.03}, "threshold_shift_V": -3.077, "largest_force_left_eV_per_angstrom": 0.083, "dopants": {"Cs": {"effective_coordination_number": 4.53, "oxygen_bond_angstrom": 3.004, "share_of_its_oxygens_on_Si": 0.39, "share_of_its_oxygens_on_Hf": 0.61}, "Mg": {"effective_coordination_number": 4.45, "oxygen_bond_angstrom": 2.043, "share_of_its_oxygens_on_Si": 0.12, "share_of_its_oxygens_on_Hf": 0.88}}, "Si_O_Si_bridges": 47, "oxygens_on_one_Si": 2, "O_O_bonds": 0}, "structure_from_the_learned_potentials": {"cell_angstrom": [10.5, 10.5, 30.0], "elements": "O O O O Si O Si O O O O O Si O O Si Si Si O Si Si O O O Si O Si O O Si O O O Si O O O O O Si Si O O Si O O O O O Si Si O O O O O O Si Si O Si O O O Si Si O O Si O O Si O Hf Hf O O O O O O O O O O O O Hf O O Hf Hf O O O Hf Hf O O Hf O Hf Hf O Hf Hf Hf Hf O O Hf O Hf O O O O O O O O O O Hf O O O O Hf Hf Hf Hf O O O O Hf O Hf O O Hf O O Mg Cs O O O Cs O Cs O Cs Cs Cs Mg", "tags": "0100111100100001010001101111000100100000111011001000101111110001101011012121122222111221122212221112111211211122221211112111212221121222222121111111111111111", "positions_angstrom": [[7.958, 3.794, 7.75], [6.127, 8.769, 10.252], [5.118, 6.359, 5.45], [9.864, 5.05, 6.199], [3.231, 8.968, 9.615], [0.576, 2.942, 9.711], [3.091, 3.73, 11.344], [5.225, 10.488, 12.207], [9.252, 0.925, 7.901], [0.346, 1.408, 5.768], [4.028, 2.52, 11.896], [6.62, 9.999, 7.763], [1.799, 3.466, 8.712], [5.679, 4.941, 7.538], [5.818, 0.955, 5.59], [1.401, 8.466, 11.526], [1.825, 1.175, 6.445], [5.708, 8.963, 11.837], [1.164, 7.209, 6.656], [4.845, 2.131, 6.141], [5.746, 4.946, 5.906], [6.633, 3.4, 9.821], [6.7, 2.195, 12.069], [1.703, 10.051, 6.451], [0.156, 2.858, 11.256], [4.618, 7.793, 12.297], [8.496, 8.132, 12.37], [9.018, 3.211, 11.202], [5.318, 7.782, 7.779], [0.31, 5.913, 7.23], [3.46, 8.271, 6.104], [1.505, 3.659, 11.92], [8.858, 8.914, 8.93], [5.643, 9.071, 8.712], [3.636, 7.383, 9.988], [2.117, 8.838, 8.53], [7.311, 4.863, 5.441], [4.976, 3.59, 5.389], [1.847, 2.175, 7.733], [2.095, 8.552, 6.931], [9.551, 7.586, 9.576], [8.822, 9.784, 12.198], [10.325, 0.09, 10.215], [9.296, 1.217, 6.271], [9.18, 7.337, 13.532], [3.059, 3.716, 9.701], [4.357, 10.012, 9.03], [9.771, 6.56, 8.256], [8.601, 7.304, 10.894], [6.4, 3.652, 8.222], [5.002, 7.804, 6.179], [8.697, 2.614, 5.695], [0.476, 7.856, 10.348], [8.28, 0.032, 5.722], [7.914, 0.984, 10.047], [0.727, 9.478, 12.578], [3.752, 5.21, 11.736], [9.016, 0.051, 9.217], [5.253, 1.622, 12.637], [2.124, 7.175, 12.202], [6.719, 10.214, 6.126], [3.318, 1.574, 5.868], [5.481, 2.404, 7.651], [0.08, 1.545, 12.28], [10.208, 0.022, 11.839], [8.514, 4.124, 6.253], [2.56, 9.485, 10.969], [6.064, 8.851, 5.501], [7.604, 2.438, 10.735], [6.911, 8.373, 12.729], [1.253, 4.799, 7.963], [3.577, 6.821, 11.521], [6.22, 2.358, 22.787], [9.085, 9.354, 20.456], [7.685, 2.355, 24.18], [1.416, 4.146, 17.03], [10.114, 1.99, 18.677], [0.967, 5.858, 22.79], [0.967, 9.362, 22.787], [0.97, 2.361, 22.797], [8.943, 9.371, 22.589], [3.731, 7.612, 24.546], [2.405, 9.662, 18.748], [2.466, 0.519, 20.907], [2.497, 7.727, 20.482], [6.537, 4.104, 24.609], [3.694, 9.372, 22.591], [1.078, 0.626, 19.481], [8.845, 4.183, 18.789], [3.729, 4.11, 24.557], [5.107, 7.606, 23.08], [7.69, 5.855, 24.179], [10.408, 9.37, 18.905], [1.292, 7.611, 24.599], [8.945, 2.359, 22.598], [5.101, 0.608, 23.079], [6.669, 4.467, 17.903], [7.003, 5.581, 19.94], [6.385, 0.829, 16.903], [10.351, 0.611, 23.082], [5.014, 0.607, 20.946], [6.135, 7.296, 19.16], [3.732, 9.425, 20.371], [6.542, 7.606, 24.605], [3.6, 5.918, 20.525], [6.078, 0.762, 18.821], [7.69, 9.36, 24.176], [3.647, 2.233, 20.459], [10.205, 0.636, 20.96], [1.884, 2.585, 19.487], [2.439, 5.858, 24.176], [6.217, 9.357, 22.79], [2.438, 2.359, 24.184], [8.977, 4.11, 24.553], [2.162, 7.064, 17.262], [1.285, 0.608, 24.608], [2.045, 5.31, 19.466], [9.983, 4.101, 20.911], [10.13, 7.588, 20.996], [7.875, 0.419, 19.874], [8.976, 0.608, 24.554], [5.314, 9.244, 18.925], [4.453, 4.072, 20.903], [8.951, 5.895, 20.286], [6.534, 0.608, 24.605], [4.501, 6.12, 18.77], [3.727, 0.611, 24.553], [1.289, 4.112, 24.611], [10.354, 7.611, 23.077], [8.71, 2.424, 20.066], [1.27, 7.637, 18.889], [10.353, 4.108, 23.085], [6.86, 2.687, 19.241], [8.944, 5.861, 22.593], [8.981, 7.612, 24.546], [3.697, 5.856, 22.593], [2.438, 9.363, 24.174], [3.694, 2.363, 22.598], [5.102, 4.104, 23.084], [10.251, 6.232, 18.733], [6.218, 5.854, 22.794], [0.516, 4.097, 18.74], [4.976, 7.583, 20.958], [7.369, 3.693, 16.239], [3.15, 5.209, 17.584], [0.895, 5.821, 14.679], [5.162, 1.883, 14.198], [4.841, 3.96, 17.056], [6.72, 6.479, 17.395], [4.343, 8.74, 16.166], [4.273, 1.586, 18.703], [6.826, 5.206, 13.696], [7.974, 7.95, 19.634], [8.827, 8.097, 16.521], [9.17, 1.63, 15.894], [2.731, 1.798, 16.339], [5.836, 2.488, 15.969]]}, "structure_after_r2SCAN": {"cell_angstrom": [10.5, 10.5, 30.0], "elements": "O O O O Si O Si O O O O O Si O O Si Si Si O Si Si O O O Si O Si O O Si O O O Si O O O O O Si Si O O Si O O O O O Si Si O O O O O O Si Si O Si O O O Si Si O O Si O O Si O Hf Hf O O O O O O O O O O O O Hf O O Hf Hf O O O Hf Hf O O Hf O Hf Hf O Hf Hf Hf Hf O O Hf O Hf O O O O O O O O O O Hf O O O O Hf Hf Hf Hf O O O O Hf O Hf O O Hf O O Mg Cs O O O Cs O Cs O Cs Cs Cs Mg", "tags": "0100111100100001010001101111000100100000111011001000101111110001101011012121122222111221122212221112111211211122221211112111212221121222222121111111111111111", "positions_angstrom": [[7.958, 3.794, 7.75], [6.157, 8.682, 10.198], [5.118, 6.359, 5.45], [9.864, 5.05, 6.199], [3.227, 8.952, 9.63], [0.556, 2.959, 9.677], [3.097, 3.687, 11.32], [5.23, 10.403, 12.001], [9.252, 0.925, 7.901], [0.346, 1.408, 5.768], [4.025, 2.449, 11.795], [6.62, 9.999, 7.763], [1.799, 3.466, 8.712], [5.679, 4.941, 7.538], [5.818, 0.955, 5.59], [1.385, 8.424, 11.562], [1.825, 1.175, 6.445], [5.746, 8.879, 11.783], [1.164, 7.209, 6.656], [4.845, 2.131, 6.141], [5.746, 4.946, 5.906], [6.635, 3.401, 9.807], [6.681, 2.136, 12.015], [1.703, 10.051, 6.451], [0.148, 2.853, 11.226], [4.657, 7.722, 12.25], [8.514, 8.084, 12.255], [9.014, 3.209, 11.181], [5.318, 7.782, 7.779], [0.31, 5.913, 7.23], [3.46, 8.271, 6.104], [1.514, 3.612, 11.877], [8.858, 8.914, 8.93], [5.643, 9.071, 8.712], [3.615, 7.361, 9.976], [2.117, 8.838, 8.53], [7.311, 4.863, 5.441], [4.976, 3.59, 5.389], [1.847, 2.175, 7.733], [2.095, 8.552, 6.931], [9.538, 7.572, 9.566], [8.832, 9.723, 11.977], [10.394, 0.106, 10.135], [9.296, 1.217, 6.271], [9.341, 7.366, 13.354], [3.064, 3.706, 9.672], [4.357, 10.012, 9.03], [9.771, 6.56, 8.256], [8.543, 7.218, 10.802], [6.4, 3.652, 8.222], [5.002, 7.804, 6.179], [8.697, 2.614, 5.695], [0.446, 7.848, 10.368], [8.28, 0.032, 5.722], [7.937, 0.992, 10.017], [0.726, 9.496, 12.567], [3.743, 5.166, 11.701], [9.034, 0.046, 9.219], [5.237, 1.502, 12.505], [2.136, 7.146, 12.212], [6.719, 10.214, 6.126], [3.318, 1.574, 5.868], [5.481, 2.404, 7.651], [0.059, 1.519, 12.208], [10.226, -0.003, 11.756], [8.514, 4.124, 6.253], [2.537, 9.449, 10.975], [6.064, 8.851, 5.501], [7.607, 2.434, 10.724], [6.954, 8.334, 12.687], [1.253, 4.799, 7.963], [3.574, 6.777, 11.512], [6.534, 1.784, 22.194], [9.409, 8.788, 19.898], [7.999, 1.782, 23.586], [1.672, 3.575, 16.485], [10.428, 1.443, 18.138], [1.281, 5.284, 22.197], [1.281, 8.789, 22.194], [1.284, 1.787, 22.204], [9.257, 8.797, 21.996], [4.045, 7.038, 23.953], [2.722, 9.103, 18.169], [2.794, -0.036, 20.317], [2.802, 7.165, 19.909], [6.851, 3.53, 24.016], [4.008, 8.798, 21.997], [1.401, 0.074, 18.916], [9.121, 3.621, 18.267], [4.043, 3.536, 23.963], [5.421, 7.032, 22.487], [8.004, 5.281, 23.585], [10.715, 8.814, 18.328], [1.606, 7.037, 24.006], [9.259, 1.785, 22.004], [5.415, 0.034, 22.486], [6.912, 3.956, 17.499], [7.29, 5.044, 19.394], [6.802, 0.231, 16.397], [10.665, 0.037, 22.488], [5.334, 0.042, 20.333], [6.436, 6.777, 18.61], [4.029, 8.852, 19.802], [6.856, 7.032, 24.012], [3.904, 5.359, 19.952], [6.412, 0.189, 18.312], [8.004, 8.786, 23.583], [3.984, 1.681, 19.85], [10.524, 0.066, 20.378], [2.222, 2.02, 18.898], [2.753, 5.284, 23.583], [6.531, 8.784, 22.197], [2.752, 1.786, 23.591], [9.291, 3.536, 23.96], [2.419, 6.514, 16.734], [1.599, 0.034, 24.015], [2.351, 4.736, 18.913], [10.319, 3.534, 20.331], [10.48, 7.016, 20.377], [8.212, -0.157, 19.303], [9.29, 0.034, 23.961], [5.626, 8.695, 18.35], [4.775, 3.51, 20.289], [9.252, 5.337, 19.716], [6.848, 0.034, 24.012], [4.812, 5.599, 18.202], [4.041, 0.037, 23.959], [1.603, 3.538, 24.018], [10.668, 7.037, 22.484], [9.025, 1.856, 19.55], [1.523, 7.083, 18.368], [10.667, 3.534, 22.492], [7.161, 2.119, 18.748], [9.258, 5.287, 22.0], [9.295, 7.038, 23.953], [4.011, 5.282, 22.0], [2.752, 8.789, 23.581], [4.008, 1.789, 22.005], [5.416, 3.531, 22.491], [10.551, 5.64, 18.148], [6.532, 5.28, 22.201], [0.816, 3.527, 18.226], [5.285, 7.033, 20.374], [7.577, 3.186, 15.806], [3.419, 4.655, 17.058], [0.558, 5.46, 14.736], [5.091, 1.594, 14.054], [5.087, 3.482, 16.636], [7.033, 5.954, 16.841], [4.404, 8.274, 15.751], [4.634, 1.066, 18.07], [6.726, 5.106, 13.965], [8.281, 7.388, 19.099], [8.706, 8.265, 16.118], [9.481, 1.408, 15.418], [2.848, 1.198, 15.852], [6.033, 1.939, 15.718]]}, "run_times": ["melt and quench of 2 cells with the learned potential PET-MAD, 64 runs (157 atoms): 2,923 to 5,324 s each on 4 vCPUs (AMD EPYC, Intel Xeon).", "r²SCAN relaxation, 126 runs (157 atoms): 111 to 1,093 s each on 16 vCPUs (AMD EPYC, Intel Xeon).", "HSE06 single point, 4 runs (157 atoms): 379 to 848 s each on 16 vCPUs (AMD EPYC, Intel Xeon)."]}